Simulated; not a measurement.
{"formula": "Cs2AgPuBr6", "space_group": "Fm-3m", "property": "refractive index and optical absorption", "method": {"name": "r²SCAN+rVV10 by independent particles, moved to HSE06's gap, without excitons, local fields, phonons or spin–orbit coupling", "program": "dft", "known_error": "We have no test on magnets, and in our tests on 54 other crystals with direct gaps over 1.2 eV, it missed the refractive index measured below the gap by 3% on average."}, "notes": ["Spin–orbit coupling, which is left out, splits a partly filled f shell, and may change the gap and this spectrum markedly.", "The onsets share the error of HSE06's gap. We have no test on such magnets, and in our tests on four magnetic dioxides of actinides HSE06 missed the measured gap by 0.3 eV on average.", "The remaining notes are on the crystal's structure and ground state.", "A partly filled 5f shell has several states in r²SCAN, and a calculation can end in one that is up to 0.1 eV per atom above the lowest, with another gap and another ranking of the magnetic orders.", "r²SCAN puts the filled 5f levels of plutonium too high and the empty ones too low, so the real gap may be much wider than r²SCAN's, as it was by 1.5 to 2 eV in our tests of three dioxides.", "With spin–orbit coupling a gap in r²SCAN+rVV10 is usually too narrow, so it needn't be nearer the real one than the gap without.", "r²SCAN+rVV10 can choose the wrong magnetic order, or give one to a crystal that really has none."], "caution": "Some of these results are doubtful; see the notes after them.", "structure": {"cell": {"a": 11.284}, "sites": [["Cs", "8c", 0.25, 0.25, 0.25], ["Ag", "4a", 0, 0, 0], ["Pu", "4b", 0.5, 0.5, 0.5], ["Br", "24e", 0.2483, 0, 0]], "relaxed_in": "r²SCAN+rVV10", "starting_structure": "a guess, made by putting other elements into another crystal's structure, and relaxing or resizing it with learned potentials"}, "values": {"refractive_index_at_long_wavelengths": 1.79, "electronic_permittivity": 3.2, "refractive_index_at_589_nm": 1.82, "abbe_number": 33, "onset_of_direct_absorption_at_1_per_μm_eV": 3.42, "onset_above_band_gap_eV": 0.32, "onset_of_direct_absorption_at_10_per_μm_eV": 4.74, "direct_absorption_at_589_nm_per_μm": 0, "efficiency_of_an_ideal_solar_cell_0.5_μm_thick_by_direct_absorption_percent": 0.5}, "ground_state": {"method": "r²SCAN+rVV10", "program": "dft", "energy_above_hull_meV_per_atom": 0, "magnetic_order": "antiferromagnetic", "kind_of_order_is_decided_in_this_method": false}, "notes_on_the_results": {"notes": ["Every transition is moved up by 2.08 eV, which makes the least direct gap 3.13 eV, as in HSE06. The band gap in HSE06 is 3.09 eV, and without phonons nothing is absorbed between the two.", "The transition across r²SCAN+rVV10's least direct gap is forbidden or nearly so: its Kane energy 2|p|²/m is under 0.01 eV. No transition at that point up to 3.0 eV higher has a mean Kane energy of 1 eV.", "Some polarisation reaches 1 per μm at 3.41 eV, but from 3.53 to 4.31 eV none does, and only at 4.36 eV do they all. In between, the strongest absorption falls back to 0.00 per μm, at 3.92 eV.", "Up to 10 eV, the mean ε₂, smoothed by 0.1 eV, has 5 peaks, of which the lowest in energy and the most prominent are 0.12 at 3.5 eV, 0.79 at 4.8 eV, 4.6 at 7.9 eV and 4.9 at 9.6 eV.", "Sunlight (AM1.5G) offers 1.4 mA/cm² above the band gap of 3.09 eV, of which a film 500 nm thick on a mirror, with no reflection at its front, absorbs 0.2. With only the radiative loss of a perfect absorber with that gap, a film's efficiency would be 0.5%. That is as uncertain as the absorption near the edge.", "The shift exceeds the gap that it corrects, so the strength of the absorption near the edge is uncertain. Where that absorption is strong, the index is uncertain too, even at long wavelengths. In a magnet one shift for all transitions is crude, and those within an ion's own shell, which colour many such crystals, are missing. Its magnetic order, with its orbitals, has less symmetry than the given structure, and so adds to any difference between polarisations. Domains, or warmth, would average that part out. With Pu, spin–orbit coupling could lower the edge by anything from almost nothing to about 1.2 eV, and no value from this spectrum is corrected for that. If p, d or f levels of Pu form a band edge, spin–orbit coupling mixes them, which can brighten a weak or forbidden transition, though not one that parity forbids, and can shrink the spread between polarisations. r²SCAN+rVV10 misplaces the f levels of Pu, so the transitions from or to them are unreliable.", "The order of its spins splits polarisations that the given structure makes alike, so the spread of the onsets is unsure, and the birefringence may owe something to that order.", "A weaker band lies below the main absorption, and the onset at 1 per μm may be either's.", "The remaining notes are on the crystal's structure and ground state.", "The ground state's moments on plutonium are the spins alone, without the orbital moments that spin–orbit coupling brings. The real moments on plutonium, and their order, may be quite different, or they may vanish.", "The magnetic order is undecided, since the states that were compared may fill their orbitals differently.", "In its magnetic order, a distortion shifts atoms by up to 0.01 Å, which is averaged out in the structure that is given."]}, "run_times": {"this_property": ["HSE06 single point with band energies, 2 runs (20 atoms, 18 k-points, bands at 4 k-points, spin-polarised): 5.2 to 6.7 min each on 32 vCPUs (Intel Xeon).", "PBEsol+U single point, 2 runs (20 atoms, 4 k-points, spin-polarised): 22 to 31 s each on 4 vCPUs (Intel Xeon).", "PBEsol+U search for the lowest filling of the orbitals (20 atoms, 4 k-points, spin-polarised, light settings): 66 s on 4 vCPUs (Intel Xeon).", "r²SCAN+rVV10 single point with independent-particle optics, 2 runs (20 atoms, 64 k-points, spin-polarised): 53 s (1 k-point for the optics, 58 empty bands) and 24 min (146 empty bands, k·p interpolation between the k-points) on 16 vCPUs (Intel Xeon).", "Together these used 13 vCPU-hours."]}}